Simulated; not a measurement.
{"formula": "C12H12Br6N6Re", "space_group": "P-1", "property": "magnetic ordering temperature, exchange couplings and magnons", "method": {"name": "r²SCAN+rVV10 fit to collinear orders' energies, with a classical Monte Carlo", "program": "The DFT code and UppASD 6.0.2", "known_error": "On insulators in our tests, it came within a quarter of the measured ordering temperature for 8 of 17, and was mostly too high."}, "notes": ["These values belong to the calculated collinear order, which may well not be the real one, and another order would have others.", "The couplings are from the energies of collinear orders, with the relaxed crystal held. 12 runs were made, in cells of up to 74 atoms. The k-meshes have 12 points.", "The model leaves out anisotropy, which can hold a collinear order against a small gain.", "The Curie–Weiss temperature is much rougher than an ordering temperature, and can have the wrong sign where couplings compete.", "A coupling's neighbours are the number of such pairs that an atom of its first site has, on average.", "With the same couplings, quantum spins S would have mean-field and Curie–Weiss temperatures (S + 1)/S times as large as these classical ones.", "The values leave out spin–orbit coupling.", "The remaining notes are on the crystal's structure and ground state.", "Without a U, the gap in r²SCAN+rVV10 of a compound with moments on an open d shell can be several times too narrow.", "With spin–orbit coupling a gap in r²SCAN+rVV10 is usually too narrow, so it needn't be nearer the real one than the gap without.", "The magnetic orders were compared without spin–orbit coupling, which is strong on Re, and can change which is lowest.", "r²SCAN+rVV10 can choose the wrong magnetic order, or give one to a crystal that really has none."], "caution": "Some of these results are doubtful; see the notes after them.", "structure": {"cell": {"a": 7.306, "b": 8.038, "c": 8.622, "alpha": 86.89, "beta": 77.81, "gamma": 83.64}, "sites": [["Re", "1a", 0, 0, 0], ["C", "2i", 0.1968, 0.4082, 0.5264], ["C", "2i", 0.2316, 0.5466, 0.5992], ["C", "2i", 0.2464, 0.3908, 0.3599], ["C", "2i", 0.322, 0.6669, 0.4976], ["C", "2i", 0.3337, 0.5108, 0.2591], ["C", "2i", 0.3728, 0.6495, 0.3323], ["N", "2i", 0.3846, 0.8145, 0.5228], ["N", "2i", 0.4609, 0.7886, 0.278], ["N", "2i", 0.4682, 0.8869, 0.3917], ["H", "2i", 0.1267, 0.31, 0.599], ["H", "2i", 0.1903, 0.5619, 0.7263], ["H", "2i", 0.2117, 0.2803, 0.3098], ["H", "2i", 0.3679, 0.4987, 0.1316], ["H", "2i", 0.3749, 0.8715, 0.628], ["H", "2i", 0.4807, 0.1761, 0.8356], ["Br", "2i", 0.0224, 0.9844, 0.2872], ["Br", "2i", 0.1237, 0.2823, 0.9736], ["Br", "2i", 0.3332, 0.8561, 0.9213]], "relaxed_in": "r²SCAN+rVV10", "starting_structure": "a measured one from the Crystallography Open Database"}, "values": {"neel_temperature_K": null, "mean_field_temperature_K": null, "curie_weiss_temperature_K": -7.0, "model_keeps_the_order": false, "magnon_bandwidth_meV": null, "mean_spins_with_what_they_induce_μB": {"Re": 3.0}, "chief_couplings": [{"pair": "Re–Re", "distance_Å": 7.31, "neighbours": 2, "spins": "opposed", "J_meV": -0.47}, {"pair": "Re–Re", "distance_Å": 8.04, "neighbours": 2, "spins": "opposed", "J_meV": 0.02}, {"pair": "Re–Re", "distance_Å": 8.62, "neighbours": 2, "spins": "opposed", "J_meV": -0.46}]}, "ground_state": {"method": "r²SCAN+rVV10", "program": "dft", "energy_above_hull_meV_per_atom": 248, "magnetic_order": "antiferromagnetic"}, "notes_on_the_results": {"notes": ["They are fitted to E = −Σ J e·e over pairs of unit vectors, so a positive J favours parallel spins. There are 3 couplings, out to 8.6 Å, which take in those of longer bonds. The fit misses the energies by 0.00 meV per spin, where those energies span 1.9 meV per spin.", "All of one atom's couplings add up to: Re +1.81 meV. In such a sum each counts as positive where it favours this order. In the model, parallel spins lie 1.8 meV per spin above this order, with the structure held.", "Cooled in UppASD, the model ends in another collinear order, 0.04 meV per spin below this order. That gain is 4.2% of the cooled state's energy. In that state the Re–Re pairs at 8.04 Å that are opposed in this order have a mean cosine of +1.00.", "In a classical Monte Carlo (UppASD) the cooled state orders at 4.1 K, against 7.3 K in mean field. Since that state isn't the collinear order that was calculated, neither of its temperatures is given as a value. The order's stiffness depends on distant couplings, which stand in for all longer ones, so the Monte Carlo's figure is rough.", "The remaining notes are on the crystal's structure and ground state.", "The spins lie 7.3 Å or more apart and hardly couple, so they would be paramagnetic at all but the lowest temperatures.", "The ground state's band edges weren't searched for again with spin–orbit coupling, so its gap with that may be too wide."]}, "run_times": {"this_property": ["r²SCAN+rVV10 single point, 12 runs (74 atoms, 12 k-points, spin-polarised): 17 to 34 s each on 16 vCPUs (Intel Xeon), summing to 4.8 min.", "UppASD, classical Heisenberg Monte Carlo temperature scan with the model's ground state (2 spins and 6 couplings per cell, supercells of some thousands of spins): 32 s on 16 vCPUs (AMD EPYC).", "Together these used 86 vCPU-minutes."]}}